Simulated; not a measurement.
{"formula": "CsSnVBr6", "space_group": "P312", "property": "relaxed structure and formation energy", "method": {"name": "r²SCAN+U+rVV10 (U = 1 eV on V)", "program": "dft", "known_error": "On oxides and halides with a U in our tests, it missed measured formation enthalpies by 0.03 eV per atom and volumes by 2% on average. Its competing phases and elements may have used any of our builds. Put on one zero, their energies agreed within 0.13 meV per atom in nine of ten, but about one magnetic run in fifty ended in another state."}, "notes": ["A learned potential took the relaxation's first steps, and DFT finished it. No distortion of lower symmetry was looked for, except any that an order of spins or orbitals brings, so the crystal may be unstable against one.", "The values with spin–orbit coupling rest on a further run, with no atom moved and the spins started along c. All the others leave it out.", "The hull is built from a list of measured and predicted phases of these elements, in the same method. Most of those were relaxed by a learned potential and then loosely by DFT, which in a few left the potential's cell as it was.", "The energies of the metals with a U, and of O₂, F₂ and Cl₂, each have a shift that is fitted to measured formation enthalpies.", "Our list of phases has no other structure of this formula, so none was compared.", "Its gap is called direct or indirect in the zone of the magnetic cell, which is twice as large as the crystal's primitive cell and folds its bands.", "In our tests on five chlorides and bromides, the gap in r²SCAN with a U was up to 1.5 eV too narrow.", "r²SCAN+U+rVV10 can choose the wrong magnetic order, or give one to a crystal that really has none."], "caution": "Some of these results are doubtful; see the notes after them.", "values": {"formation_energy_eV_per_atom": -1.181, "energy_above_hull_meV_per_atom": 90, "band_gap_eV": 0.63, "gap_is_direct": false, "least_direct_gap_eV": 0.67, "density_g_per_cm3": 3.8, "volume_Å3_per_atom": 37.93, "magnetic_order": "antiferromagnetic", "kind_of_order_is_decided_in_this_method": false, "net_moment_μB_per_formula_unit": 0.0, "formation_energy_with_spin_orbit_eV_per_atom": -1.176, "band_gap_with_spin_orbit_eV": 0.6, "dimensions_of_bonding": 3, "is_polar": false, "nearest_neighbours_Å": {"V–Br": 2.61, "Sn–Br": 2.81, "Cs–Br": 3.56}, "neighbours": {"Cs": "6 Br at 3.56 Å [CsBr₆ octahedron, angles 76 to 107°]", "Sn": "6 Br at 2.81 Å [SnBr₆ octahedron, angles 80 to 94°]", "V": "6 Br at 2.61 Å [VBr₆ octahedron, angles 88 to 94°]", "Br": "1 V at 2.61 Å, 1 Sn at 2.81 Å (V–Br–Sn 96°) and 1 Cs at 3.56 Å"}, "lowest_mixture_of_other_formulas": [{"formula": "Cs2SnBr6", "space_group": "Fm-3m", "share_of_atoms": 0.5, "formation_energy_eV_per_atom": -1.459, "structure_is_from": "the Materials Project"}, {"formula": "VBr2", "space_group": "P-3m1", "share_of_atoms": 0.333, "formation_energy_eV_per_atom": -1.209, "structure_is_from": "the Materials Project"}, {"formula": "SnBr2", "space_group": "Pnma", "share_of_atoms": 0.167, "formation_energy_eV_per_atom": -0.832, "structure_is_from": "the Materials Project"}], "energy_above_that_mixture_meV_per_atom": 90}, "structure": {"cell": {"a": 6.992, "c": 8.064}, "sites": [["Cs", "1a", 0, 0, 0], ["Sn", "1d", "1/3", "2/3", 0.5], ["V", "1f", "2/3", "1/3", 0.5], ["Br", "6l", 0.3718, 0.0221, 0.6888]], "relaxed_in": "r²SCAN+U+rVV10 (U = 1 eV on V)", "before_relaxation": {"source": "a calculated one from the Alexandria database", "space_group": "P312", "cell": {"a": 7.278, "c": 7.989}, "sites": [["Cs", "1a", 0, 0, 0], ["Sn", "1d", "1/3", "2/3", 0.5], ["V", "1f", "2/3", "1/3", 0.5], ["Br", "6l", 0.3871, 0.0391, 0.6877]]}}, "notes_on_the_results": {"notes": ["Through its 6 Br, Sn shares edges with 3 V. Through its 6 Br, V shares edges with 3 Sn. That count leaves out Cs.", "The formation energy is relative to bcc Cs, grey Sn, V's fitted energy and solid Br₂.", "The magnetic order is undecided, since the lowest states are too close to rank with confidence.", "The gap depends on the order: in r²SCAN+U+rVV10 and on the same k-points, another state, with a net moment of 2.0 μB per formula unit, has a gap that is 0.06 eV narrower.", "Occupations of the d shells' natural orbitals, out of 1 for each spin, with U = 1 eV on V: V, majority 0.93 × 2, 0.92, 0.20 × 2 and minority 0.15 × 2, 0.04 × 3."]}, "run_times": {"relaxation_and_ground_state": ["The learned potential PET-OMat, first guess at the structure, which DFT may not use (9 atoms): 7 s on 4 vCPUs (Intel Xeon).", "r²SCAN+U+rVV10 single point, 10 runs (9 atoms): from 10 s to 62 s (both of those: 48 k-points, spin-polarised) on 4 vCPUs, summing to 3.8 min.", "r²SCAN+U+rVV10 single point, 6 runs (spin-polarised): from 9 s (18 atoms, 20 k-points, light settings) to 36 s (36 atoms, 12 k-points, light settings) on 16 vCPUs (Intel Xeon), summing to 2.1 min.", "r²SCAN+U+rVV10 search for the lowest filling of the orbitals (9 atoms, 2×2×2 k-mesh, spin-polarised, light settings): 22 s on 4 vCPUs (Intel Xeon).", "r²SCAN+U+rVV10 relaxation, 4 runs (spin-polarised): from 19 s (9 atoms, 60 k-points, 4 steps) to 73 s (9 atoms, 4×4×4 k-mesh, 10 steps) on 16 vCPUs (Intel Xeon), summing to 2.5 min.", "r²SCAN+U+rVV10 single point with band energies, 3 runs (18 atoms, spin-polarised): from 20 s (16 k-points, bands at 15 k-points) to 94 s (54 k-points, bands at 80 k-points) on 16 vCPUs (Intel Xeon), summing to 3.1 min.", "r²SCAN+U+rVV10+SOC single point with band energies (18 atoms, 16 k-points, bands at 15 k-points): 72 s on 16 vCPUs (Intel Xeon).", "Together these used 2.7 vCPU-hours."]}}